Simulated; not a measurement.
{"formula": "V2CrGe6", "space_group": "C222", "property": "relaxed structure and formation energy", "method": {"name": "r²SCAN", "program": "dft", "known_error": "On magnetic metals in our tests, it missed measured formation enthalpies by 0.08 eV per atom and volumes by 2% on average. Its competing phases and elements may have used any of our builds. Put on one zero, their energies agreed within 0.13 meV per atom in nine of ten, but about one magnetic run in fifty ended in another state."}, "notes": ["A learned potential took the relaxation's first steps, and DFT finished it. No distortion of lower symmetry was looked for, except any that an order of spins or orbitals brings, so the crystal may be unstable against one.", "The hull is built from a list of measured and predicted phases of these elements, in the same method. Most of those were relaxed by a learned potential and then loosely by DFT, which in a few left the potential's cell as it was.", "In our tests the cohesive energies of 22 transition metals missed by 0.4 eV per atom on average, and a compound carries its elements' errors in proportion.", "The states at the Fermi level are averaged over about 0.1 eV.", "A label such as Ge1 counts that element's sites, in the structure's order.", "The formation energy is relative to bcc V, antiferromagnetic bcc Cr and diamond Ge.", "Our list of phases has no other structure of this formula, so none was compared.", "r²SCAN puts the magnetic metals Cr, Fe and Co too low in energy beside many of their compounds, so one that has been made can seem unstable, most of all where that element is among its competing phases. In our tests, the formation energies of CoSb, Co₂P, Zr₂Co, HfCo₂, FeGe, FeSi and Cr₃Si lay about 0.1 to 0.2 eV per atom above measured ones, but those of Pt's alloys with Cr or Fe (CrPt₃, FePt, FePt₃ and Fe₃Pt) lay about as far below.", "r²SCAN can give a metal moments that are too large, or that the real one lacks, and can choose the wrong order."], "values": {"formation_energy_eV_per_atom": -0.032, "energy_above_hull_meV_per_atom": 120, "cohesive_energy_eV_per_atom": 4.04, "band_gap_eV": 0.0, "states_at_fermi_level_per_eV_per_atom": 0.23, "unenhanced_sommerfeld_coefficient_mJ_per_K2_per_mol_of_atoms": 0.54, "density_g_per_cm3": 7.49, "volume_Å3_per_atom": 14.52, "magnetic_order": "ferromagnetic", "kind_of_order_is_decided_in_this_method": true, "net_moment_μB_per_formula_unit": 1.97, "dimensions_of_bonding": 3, "is_polar": false, "nearest_neighbours_Å": {"V–Ge": 2.58, "Ge–Ge": 2.6, "Cr–Ge": 2.62}, "neighbours": {"V": "10 Ge at 2.58 to 2.79 Å, 2 Cr at 3.23 Å and 2 V at 3.29 Å", "Cr": "10 Ge (4 at 2.62, 4 at 2.74 and 2 at 2.79 Å)", "Ge1": "2 V at 2.58 Å, 5 Ge (2 at 2.60, 1 at 2.72 and 2 at 2.77 Å) and 3 Cr (2 at 2.74 and 1 at 2.79 Å)", "Ge2": "5 Ge at 2.60 to 2.77 Å, 4 V (1 at 2.61, 2 at 2.74 and 1 at 2.79 Å) and 1 Cr at 2.62 Å"}, "lowest_mixture_of_other_formulas": [{"formula": "Ge", "share_of_atoms": 0.511}, {"formula": "V5Ge3", "space_group": "I4/mcm", "share_of_atoms": 0.267, "formation_energy_eV_per_atom": -0.422, "structure_is_from": "the Materials Project"}, {"formula": "VCr2Ge", "space_group": "Fm-3m", "share_of_atoms": 0.222, "formation_energy_eV_per_atom": -0.179, "structure_is_by_analogy": true}], "energy_above_that_mixture_meV_per_atom": 120}, "structure": {"cell": {"a": 4.746, "b": 8.313, "c": 6.626}, "sites": [["V", "4k", 0.25, 0.25, 0.6715], ["Cr", "2a", 0, 0, 0], ["Ge", "4g", 0, 0.3361, 0], ["Ge", "8l", 0.2497, 0.0855, 0.3355]], "relaxed_in": "r²SCAN", "before_relaxation": {"source": "a calculated one from the Alexandria database", "space_group": "C222", "cell": {"a": 4.769, "b": 8.317, "c": 6.648}, "sites": [["V", "4k", 0.25, 0.25, 0.6697], ["Cr", "2a", 0, 0, 0], ["Ge", "4g", 0, 0.3335, 0], ["Ge", "8l", 0.2488, 0.084, 0.333]]}}, "notes_on_the_results": {"notes": ["Its electrons could fill whole bands, but these overlap the next by at least 1.51 eV."]}, "run_times": {"relaxation_and_ground_state": ["The learned potential PET-OMat, first guess at the structure, which DFT may not use (9 atoms): 9 s on 4 vCPUs (Intel Xeon).", "r²SCAN single point, 4 runs (9 atoms): from 15 s (400 k-points, light settings) to 33 s (384 k-points, spin-polarised, light settings) on 4 vCPUs (AMD EPYC), summing to 89 s.", "r²SCAN single point, 11 runs (spin-polarised): from 15 s (9 atoms, 768 k-points, light settings) to 3.6 min (36 atoms, 288 k-points) on 16 vCPUs (AMD EPYC), summing to 10 min.", "r²SCAN relaxation, 3 runs (spin-polarised): from 22 s (9 atoms, 320 k-points, 5 steps) to 1.9 min (36 atoms, 80 k-points, 4 steps) on 16 vCPUs (AMD EPYC), summing to 3.1 min.", "r²SCAN single point with band energies (9 atoms, 1,152 k-points, bands at 301 k-points, spin-polarised): 45 s on 16 vCPUs (AMD EPYC).", "Together these used 3.9 vCPU-hours."]}}